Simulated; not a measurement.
{"formula": "AuPO4", "space_group": "I-4", "property": "Mössbauer parameters", "of": {"nucleus": "197Au"}, "method": {"name": "r²SCAN", "program": "dft", "known_error": "Those of linear gold(I) were 11 to 38% too small, and those of square-planar gold(III) up to 1.9 mm/s off, most of all where the measured one is near zero."}, "notes": ["Spin–orbit coupling is left out, which can move the gradients at and beside Au. In our tests it moved some heavy elements' by next to nothing, and Bi's in Bi₂Se₃ by over half.", "The remaining notes are on the crystal's structure and ground state.", "In our tests on compounds of Rh, Ir, Pd, Pt or Au with oxygen or a halogen, the gap in r²SCAN was typically 30 to 50% narrower than HSE06's, which may itself be too wide."], "values": {"sites": {"Au": {"isomer_shift_mm_per_s": null, "quadrupole_splitting_mm_per_s": -0.44, "Vzz_1e21_V_per_m2": -4.13, "asymmetry": 0, "Vzz_axis": "along c"}}}, "structure": {"cell": {"a": 5.915, "c": 4.277}, "sites": [["Au", "2a", 0, 0, 0], ["P", "2c", 0, 0.5, 0.25], ["O", "8g", 0.1073, 0.318, 0.0371]], "relaxed_in": "r²SCAN", "starting_structure": "a calculated one from the Open Quantum Materials Database"}, "ground_state": {"method": "r²SCAN", "program": "dft", "energy_above_hull_meV_per_atom": 62, "magnetic_order": "none"}, "notes_on_the_results": {"notes": ["The parameters are for atoms at rest. Velocities are for the γ ray of 77.3 keV. The splitting has the sign of eQVzz, for the ground level's tabulated quadrupole moment Q of +547 mb (Stone, IAEA, INDC(NDS)-0833, 2021).", "At Au the isomer shift comes out as −0.29 mm/s.", "By Löwdin's projections in the DFT code, Au's d orbitals hold 8.95 electrons, and dxy + dx²−y² − (dxz + dyz)/2 − dz² is −0.80, with z along the axis of Vzz. These counts move charge from anions to cations, so they compare only between sites with like neighbours, and to about 0.03 electron. A positive imbalance makes Vzz more positive, but uneven p orbitals, which aren't counted, often outweigh it.", "The isomer shift is against a source in Pt, from the density at the nucleus by a straight line that is fitted to the measured shifts of 12 sites. It misses those by nearly a fifth of their range, so the shift isn't given as a value.", "The remaining notes are on the crystal's structure and ground state.", "The crystal's relaxation began in space group P1 with 6 atoms in the primitive cell, and ended within 0.03 Å of the higher symmetry of space group I-4.", "The crystal lies 62 meV per atom above another structure of this formula, one from the Materials Project in space group C2/c."]}, "run_times": {"this_property": ["r²SCAN single point with electric field gradients (6 atoms, 500 k-points): 26 s on 4 vCPUs (Intel Xeon).", "r²SCAN single point (6 atoms, 500 k-points): 26 s on 4 vCPUs (Intel Xeon).", "Together these used 3.5 vCPU-minutes."]}}